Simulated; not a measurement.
{"formula": "AgC3O5N5", "space_group": "P2_1/c", "property": "elastic stiffness", "method": {"name": "r²SCAN, from the stresses under strains of about 1% with the atoms relaxed, at 0 K", "program": "dft", "known_error": "In our tests of r²SCAN on semiconductors and insulators without moments, the bulk modulus was typically 6% from the measured one (167 crystals), and the shear modulus 4%, mostly too high (57)."}, "notes": ["The constants are the independent ones, in Voigt's notation, with x along a and y in the plane of a and b.", "The first three moduli are a polycrystal's, as Hill's means of Reuss's and Voigt's bounds, and they give the sound speeds and the Debye temperature. The hydrostatic bulk modulus is a single crystal's, in the limit of zero pressure. The minimum conductivity is Cahill's estimate of what vibrations alone would carry in the same solid fully disordered, at high temperature, and isn't the crystal's.", "An elastically stable crystal can still have unstable vibrations.", "The remaining notes are on the crystal's structure and ground state.", "r²SCAN puts Cu's and Ag's filled d levels too high, so such a compound's gap is typically 0.8 to 1.5 eV too narrow, and can close."], "caution": "Some of these results are doubtful; see the notes after them.", "values": {"bulk_modulus_GPa": 12.3, "shear_modulus_GPa": 6.7, "young_modulus_GPa": 16.9, "poisson_ratio": 0.27, "elastically_stable": true, "elastic_constants_GPa": {"C11": 20.8, "C12": 5.9, "C13": 20.5, "C22": 12.0, "C23": 9.7, "C33": 41.9, "C44": 7.2, "C55": 12.3, "C66": 8.8, "C15": 5.9, "C25": 2.6, "C35": 0.5, "C46": 4.4}, "density_g_per_cm3": 2.73, "hydrostatic_bulk_modulus_GPa": 8.2, "bulk_modulus_bounds_GPa": [8.2, 16.3], "shear_modulus_bounds_GPa": [5.1, 8.2], "universal_anisotropy_index": 4.1, "bulk_over_shear_modulus": 1.84, "young_moduli_along_x_y_z_GPa": [8.2, 9.3, 17.2], "linear_compressibilities_along_x_y_z_per_TPa": [63.1, 83.2, -25.7], "longitudinal_sound_speed_km_per_s": 2.79, "transverse_sound_speed_km_per_s": 1.56, "mean_sound_speed_km_per_s": 1.74, "debye_temperature_K": 222, "minimum_lattice_thermal_conductivity_W_per_m_K": 0.6}, "structure": {"cell": {"a": 10.09, "b": 5.091, "c": 14.322, "beta": 103.53}, "sites": [["Ag", "4e", 0.1285, 0.1582, 0.1314], ["C", "4e", 0.2149, 0.5266, 0.3564], ["C", "4e", 0.3201, 0.1505, 0.8413], ["C", "4e", 0.4531, 0.2052, 0.9017], ["O", "4e", 0.0546, 0.66, 0.7954], ["O", "4e", 0.0969, 0.6635, 0.4681], ["O", "4e", 0.1786, 0.6768, 0.2042], ["O", "4e", 0.2292, 0.1791, 0.9966], ["O", "4e", 0.4241, 0.0526, 0.2781], ["N", "4e", 0.1456, 0.6885, 0.2831], ["N", "4e", 0.1771, -0.008, 0.9428], ["N", "4e", 0.3056, 0.1994, 0.2656], ["N", "4e", 0.4714, 0.5977, 0.5139], ["N", "4e", 0.4882, 0.6112, 0.1387]], "relaxed_in": "r²SCAN", "starting_structure": "a measured one from the Crystallography Open Database"}, "ground_state": {"method": "r²SCAN", "program": "dft", "energy_above_hull_meV_per_atom": 906, "magnetic_order": "none"}, "notes_on_the_results": {"notes": ["The crystal is so anisotropic that its polycrystal's moduli are only a rough guide."]}, "run_times": {"this_property": ["r²SCAN relaxation in a fixed cell for the elastic constants, 9 runs (56 atoms, 24 k-points): from 32 s (8 steps) to 72 s (10 steps) on 16 vCPUs, summing to 7.5 min."]}}